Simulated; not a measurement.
{"formula": "GaN", "crystal": "GaN", "space_group": "P6_3mc", "property": "how much a point defect lowers the lattice thermal conductivity", "of": {"defect": "La on Ga's site", "site": "2b (0.3333, 0.6667, 0)", "charge": 0, "unpaired_electrons": 0, "guest's_distance_from_that_site_in_r²SCAN_Å": 0.01, "masses_amu": {"La": 138.9, "Ga": 69.7}, "1e20_per_cm3_as_percent_of_the_atoms": 0.11}, "series": ["Defects on Ga's site in GaN, at a charge of 0, as scatterers of heat", "La on Ga's site in GaN, at each charge, as a scatterer of heat", "La on Ga's site in different crystals, at a charge of 0, as a scatterer of heat"], "method": {"programs": "VASP 6.6.1 for the forces, phono3py 4.13 for three-phonon scattering and the Boltzmann equation, FourPhonon 1.3 for four-phonon scattering, and our own scripts for the sum over the three lowest branches, isotope scattering (by Tamura's formula), relaxations, force constants and T-matrix", "steps": ["The defect's spin and starting structure were taken from a separate search of ours in VASP, among several structures. By that search's energies in r²SCAN, set against HSE06's band edges, this is its stable charge for Fermi levels from 0.34 to 3.21 eV above the valence-band top, in a gap of 3.21 eV.", "It was relaxed in r²SCAN in supercells of 72 and 192 sites, and from r²SCAN's structure in HSE06 and in PBEsol in 72, each at that method's own lattice constants. Since one k-point can distort a defect in the small supercell, r²SCAN relaxed it there with 3 symmetric ones, and the force that one alone then leaves was taken out of the other two methods' relaxations. Its distances and stretching constants are given for the large supercell in r²SCAN, and for the small one in the other two.", "In each of those, force constants were calculated for the guest and its first neighbours, and for any far-moved or spin-bearing atoms and their neighbours, by moves of ±0.02 Å, with symmetry used for equivalent atoms. In r²SCAN's small supercell that was done for the nearest 18 atoms, out to about the second neighbours, and every method takes the outer ones' part from there. HSE06 and PBEsol take the change from the small supercell to the large one from r²SCAN. Further out, to about 9 Å, the change in the force constants comes from the defect's strain and the pure crystal's third-order constants.", "Each phonon's rate of scattering is the T-matrix's, which holds to all orders for one defect in an endless crystal (after Mingo and others, 2010). It's averaged over the defect's orientations, multiplied by the concentration, and added to the phonon's other rates. A rate that is given for a frequency is a weighted mean over the phonons within about 12% of it, each scaled to it as the fourth power (or within about 20% and as the square, for the pure crystal's). So near a sharp resonance it can be far from the rate at that very frequency. Mass and bonds interfere, so their separate parts don't add up to the whole. A resonance here is a frequency at which one scattering channel's phase shift rises through an odd multiple of π/2, where that channel scatters as strongly as it can. It may be sharp or very broad, and is counted only if the shift goes on by at least 0.1π before it falls back. The shifts are found with the crystal's spectrum smoothed over about 0.2% of its highest frequency, so a resonance that needs a sharper feature of that spectrum, such as a flat band's edge, isn't counted. In 200 tests on coarser grids of frequencies and wavevectors, 96% gave the same result within 3%. In the others the lowest resonance moved by up to 60%, or was found on only one grid.", "The pure crystal was relaxed in each method, at 0 K and with no thermal expansion. HSE06's was relaxed in r²SCAN with the hybrid's change in the forces and stress added, as found in a supercell of 72 atoms.", "Its harmonic force constants come from moving each atom by ±0.02 Å, in r²SCAN in a supercell of 192 atoms. HSE06's and PBEsol's are those, plus the method's own difference from r²SCAN in 72 atoms. Each supercell has one k-point, away from Γ, and a cutoff of 420 eV. The dipoles' long-range part has VASP's Born charges in PBEsol, and the electronic permittivity in r²SCAN from our DFT code. It's multiplied by 1.05 in HSE06 and 0.91 in PBEsol, as fitted to their distant force constants.", "Its third- and fourth-order constants were fitted to the forces in small, randomly shaken supercells, in r²SCAN and in PBEsol. HSE06 has no fit of its own. It takes r²SCAN's, with the third order multiplied by 0.99, the ratio of the two methods' cubic forces in one shaken supercell.", "The conductivity is the lattice's alone, with three-phonon, four-phonon and natural isotope scattering, and is a mean over directions unless one is named. Relaxation times were summed over a mesh of 10,935 wavevectors, except in the three lowest branches, which our own script summed over 6,000 distinct ones that crowd towards Γ. There the three- and four-phonon rates are interpolated, with the three-phonon ones near Γ calculated on meshes two and four times as fine. For longer waves than were calculated, both are taken to fall as the square of the frequency. What the full solution of the Boltzmann equation adds to the relaxation times' result was taken from a mesh of 2,025 wavevectors, and the tunnelling between branches was added."], "known_error": "This method missed our pass mark against measurements at 300 K. For 11 impurities that give few free carriers, r²SCAN's added thermal resistivity is typically off by a factor of 1.6, either way, where the mark was 1.5. The worst three are off by 2.5 to 3, and the conductivity itself typically by 22%. Of 21 pairs of their samples that differ clearly, 15 are in the right order. A twelfth impurity gave no result. The change in the force constants is cut off beyond the nearest atoms, in every method alike. Against r²SCAN's own forces for a frozen sound wave, on ten dopants, that put the bonds' part of the scattering off by about 10% in the middle of the acoustic band, and by a typical factor of 1.5 (2.7 at worst) at the lowest frequencies tested, either way. Against published calculations of 12 defects, r²SCAN's added resistivity is within 40% for nine. For three shallow dopants it's about two to four times smaller than theirs, which we haven't explained."}, "results": {"r²SCAN": {"mean_conductivity_at_300_K_W_per_m_K": {"pure": 236, "1e17 per cm³": 235, "1e18 per cm³": 224, "1e19 per cm³": 179, "1e20 per cm³": 88.8, "1e21 per cm³": 27.0}, "defects_per_cm3_that_lower_it_by": {"a tenth": 2.4e+18, "half": 4.9e+19}, "with_1e20_defects_per_cm3": {"fall_at_300_K_percent": 62, "added_thermal_resistivity_at_300_K_m_K_per_kW": 7.0, "conductivity_at_300_K_with_part_of_the_scattering_W_per_m_K": {"the change of mass alone": 141, "the change of the bonds alone": 105}, "other_conductivities_W_per_m_K": {"across c, at 300 K": {"pure": 234, "with_defects": 87.8}, "along c, at 300 K": {"pure": 241, "with_defects": 90.9}, "at 200 K": {"pure": 388, "with_defects": 115}, "at 400 K": {"pure": 169, "with_defects": 73.9}, "at 600 K": {"pure": 106, "with_defects": 55.9}, "with boundaries that limit free paths to 20 nm, at 300 K": {"pure": 21.3, "with_defects": 16.3}, "with boundaries that limit free paths to 100 nm, at 300 K": {"pure": 61.5, "with_defects": 34.6}, "with boundaries that limit free paths to 1000 nm, at 300 K": {"pure": 147, "with_defects": 56.9}}, "below_which_half_of_the_heat_is_carried_by_relaxation_times_at_300_K": {"frequency_THz": {"pure": 3.5}, "free_path_nm": {"pure": 350}}, "mean_scattering_rates_of_phonons_at_300_K_per_ns": {"1 THz": {"by_the_defects": 0.41, "by_their_mass_alone": 0.048, "by_their_bonds_alone": 0.29, "in_the_pure_crystal": 1.3}, "1.5 THz": {"by_the_defects": 3.4, "by_their_mass_alone": 0.28, "by_their_bonds_alone": 1.7, "in_the_pure_crystal": 2.2}, "2 THz": {"by_the_defects": 32, "by_their_mass_alone": 1.1, "by_their_bonds_alone": 7.5, "in_the_pure_crystal": 3.9}, "3 THz": {"by_the_defects": 160, "by_their_mass_alone": 13, "by_their_bonds_alone": 140, "in_the_pure_crystal": 12}, "4 THz": {"by_the_defects": 60, "by_their_mass_alone": 73, "by_their_bonds_alone": 86, "in_the_pure_crystal": 30}, "6 THz": {"by_the_defects": 48, "by_their_mass_alone": 26, "by_their_bonds_alone": 36, "in_the_pure_crystal": 27}}}, "lowest_resonance": {"frequency_THz": 2.6}, "the_guest's_neighbours": [{"to": "3 N", "distance_Å": 2.29, "stretching_constant_eV_per_Å2": 8.7}, {"to": "1 N", "distance_Å": 2.31, "stretching_constant_eV_per_Å2": 7.8}], "Ga's_neighbours_in_the_pure_crystal": [{"to": "4 N", "distance_Å": 1.95, "stretching_constant_eV_per_Å2": 8.2}], "principal_stiffnesses_against_moving_that_atom_alone_eV_per_Å2": {"La": [16.9, 17.6, 17.6], "Ga in the pure crystal": [18.7, 19.2, 19.2]}}, "HSE06": {"mean_conductivity_at_300_K_W_per_m_K": {"pure": 234, "1e17 per cm³": 233, "1e18 per cm³": 222, "1e19 per cm³": 178, "1e20 per cm³": 90.1, "1e21 per cm³": 28.3}, "defects_per_cm3_that_lower_it_by": {"a tenth": 2.4e+18, "half": 5.1e+19}, "with_1e20_defects_per_cm3": {"fall_at_300_K_percent": 62, "added_thermal_resistivity_at_300_K_m_K_per_kW": 6.8, "conductivity_at_300_K_with_part_of_the_scattering_W_per_m_K": {"the change of mass alone": 142, "the change of the bonds alone": 106}, "other_conductivities_W_per_m_K": {"across c, at 300 K": {"pure": 235, "with_defects": 90.0}, "along c, at 300 K": {"pure": 234, "with_defects": 90.2}, "at 200 K": {"pure": 390, "with_defects": 118}, "at 400 K": {"pure": 167, "with_defects": 74.3}, "at 600 K": {"pure": 104, "with_defects": 55.7}, "with boundaries that limit free paths to 20 nm, at 300 K": {"pure": 21.5, "with_defects": 16.4}, "with boundaries that limit free paths to 100 nm, at 300 K": {"pure": 60.9, "with_defects": 34.3}, "with boundaries that limit free paths to 1000 nm, at 300 K": {"pure": 144, "with_defects": 56.0}}, "below_which_half_of_the_heat_is_carried_by_relaxation_times_at_300_K": {"frequency_THz": {"pure": 3.4}, "free_path_nm": {"pure": 370}}, "mean_scattering_rates_of_phonons_at_300_K_per_ns": {"1 THz": {"by_the_defects": 0.39, "by_their_mass_alone": 0.046, "by_their_bonds_alone": 0.27, "in_the_pure_crystal": 1.2}, "1.5 THz": {"by_the_defects": 3.1, "by_their_mass_alone": 0.27, "by_their_bonds_alone": 1.6, "in_the_pure_crystal": 2.1}, "2 THz": {"by_the_defects": 26, "by_their_mass_alone": 1.0, "by_their_bonds_alone": 6.9, "in_the_pure_crystal": 3.9}, "3 THz": {"by_the_defects": 190, "by_their_mass_alone": 12, "by_their_bonds_alone": 130, "in_the_pure_crystal": 12}, "4 THz": {"by_the_defects": 61, "by_their_mass_alone": 75, "by_their_bonds_alone": 93, "in_the_pure_crystal": 30}, "6 THz": {"by_the_defects": 50, "by_their_mass_alone": 27, "by_their_bonds_alone": 39, "in_the_pure_crystal": 29}}}, "lowest_resonance": {"frequency_THz": 2.6}, "the_guest's_neighbours": [{"to": "3 N", "distance_Å": 2.26, "stretching_constant_eV_per_Å2": 9.6}, {"to": "1 N", "distance_Å": 2.3, "stretching_constant_eV_per_Å2": 8.0}], "Ga's_neighbours_in_the_pure_crystal": [{"to": "3 N", "distance_Å": 1.94, "stretching_constant_eV_per_Å2": 8.1}, {"to": "1 N", "distance_Å": 1.95, "stretching_constant_eV_per_Å2": 7.6}], "principal_stiffnesses_against_moving_that_atom_alone_eV_per_Å2": {"La": [17.3, 18.4, 18.4], "Ga in the pure crystal": [18.4, 19.4, 19.4]}}, "PBEsol": {"mean_conductivity_at_300_K_W_per_m_K": {"pure": 221, "1e17 per cm³": 219, "1e18 per cm³": 210, "1e19 per cm³": 169, "1e20 per cm³": 85.6, "1e21 per cm³": 26.4}, "defects_per_cm3_that_lower_it_by": {"a tenth": 2.5e+18, "half": 5.3e+19}, "with_1e20_defects_per_cm3": {"fall_at_300_K_percent": 61, "added_thermal_resistivity_at_300_K_m_K_per_kW": 7.2, "conductivity_at_300_K_with_part_of_the_scattering_W_per_m_K": {"the change of mass alone": 135, "the change of the bonds alone": 101}, "other_conductivities_W_per_m_K": {"across c, at 300 K": {"pure": 220, "with_defects": 84.9}, "along c, at 300 K": {"pure": 223, "with_defects": 87.0}, "at 200 K": {"pure": 367, "with_defects": 111}, "at 400 K": {"pure": 157, "with_defects": 70.8}, "at 600 K": {"pure": 97.0, "with_defects": 52.9}, "with boundaries that limit free paths to 20 nm, at 300 K": {"pure": 20.6, "with_defects": 15.9}, "with boundaries that limit free paths to 100 nm, at 300 K": {"pure": 58.6, "with_defects": 33.6}, "with boundaries that limit free paths to 1000 nm, at 300 K": {"pure": 138, "with_defects": 54.9}}, "below_which_half_of_the_heat_is_carried_by_relaxation_times_at_300_K": {"frequency_THz": {"pure": 3.4}, "free_path_nm": {"pure": 350}}, "mean_scattering_rates_of_phonons_at_300_K_per_ns": {"1 THz": {"by_the_defects": 0.46, "by_their_mass_alone": 0.052, "by_their_bonds_alone": 0.32, "in_the_pure_crystal": 1.3}, "1.5 THz": {"by_the_defects": 4.0, "by_their_mass_alone": 0.31, "by_their_bonds_alone": 1.9, "in_the_pure_crystal": 2.4}, "2 THz": {"by_the_defects": 45, "by_their_mass_alone": 1.2, "by_their_bonds_alone": 8.9, "in_the_pure_crystal": 4.1}, "3 THz": {"by_the_defects": 120, "by_their_mass_alone": 16, "by_their_bonds_alone": 170, "in_the_pure_crystal": 13}, "4 THz": {"by_the_defects": 57, "by_their_mass_alone": 65, "by_their_bonds_alone": 73, "in_the_pure_crystal": 33}, "6 THz": {"by_the_defects": 43, "by_their_mass_alone": 24, "by_their_bonds_alone": 31, "in_the_pure_crystal": 29}}}, "lowest_resonance": {"frequency_THz": 2.5}, "the_guest's_neighbours": [{"to": "3 N", "distance_Å": 2.26, "stretching_constant_eV_per_Å2": 9.2}, {"to": "1 N", "distance_Å": 2.3, "stretching_constant_eV_per_Å2": 7.8}], "Ga's_neighbours_in_the_pure_crystal": [{"to": "4 N", "distance_Å": 1.95, "stretching_constant_eV_per_Å2": 7.9}], "principal_stiffnesses_against_moving_that_atom_alone_eV_per_Å2": {"La": [16.4, 17.2, 17.2], "Ga in the pure crystal": [17.7, 18.4, 18.4]}}}, "agreement": "At 300 K, 1e20 of these defects per cm³ lower the mean conductivity by 62% in r²SCAN, 62% in HSE06 and 61% in PBEsol. So the methods agree closely on the added resistivity, whose largest value is 1.05 times the smallest. Beside that of the Ga that it replaces, the guest's mean stiffness is 9% lower in r²SCAN, 5% lower in HSE06 and 7% lower in PBEsol. In every method the change of the bonds alone scatters more than that of mass. The lowest resonance is at 2.6 THz in r²SCAN, 2.6 THz in HSE06 and 2.5 THz in PBEsol.", "structure": {"host": {"cell_in_Å": {"r²SCAN": {"a": 3.189, "c": 5.193}, "HSE06": {"a": 3.184, "c": 5.18}, "PBEsol": {"a": 3.181, "c": 5.182}}, "sites_in_r²SCAN": [["Ga", "2b", 0.3333, 0.6667, 0.0], ["N", "2b", 0.3333, 0.6667, 0.3768]], "starting_structure": "a calculated one from the Materials Project"}, "the_guest's_place_in_r²SCAN_as_fractions_of_the_cell": [0.331, 0.665, 0.999], "nearby_atoms_in_r²SCAN_in_Å_from_the_guest_with_x_along_a_and_y_in_the_plane_of_a_and_b": [["La", 0.0, 0.0, 0.0], ["N", -1.87, -1.08, -0.75], ["N", 1.88, -1.07, -0.75], ["N", 0.01, 2.16, -0.75], ["N", 0.0, 0.0, 2.31], ["N", 0.0, 0.0, -3.16], ["Ga", -3.26, -0.02, 0.0], ["Ga", -1.65, -2.82, 0.0], ["Ga", 1.66, -0.95, -2.65], ["Ga", -1.61, 2.84, 0.0], ["Ga", 0.0, 1.92, -2.65], ["Ga", 1.66, -2.82, 0.0], ["Ga", 3.27, -0.02, 0.0], ["Ga", 1.62, 2.84, 0.0], ["Ga", -1.66, -0.96, -2.65], ["Ga", 1.63, -0.93, 2.7], ["Ga", 0.0, 1.88, 2.7], ["Ga", -1.62, -0.93, 2.7]]}, "notes": {"on all the methods": ["These values are for this defect alone, spread at random, with no clusters or precipitates. The higher concentrations may be far more than the crystal can dissolve.", "Spin–orbit coupling is left out.", "In r²SCAN, the added resistivity at 1e20 per cm³ changes by 1.7% without the finest mesh of wavevectors, by relaxation times, and by 3.5% if the second neighbours' own force constants come from the strain alone.", "In the small supercell, one k-point leaves a force of up to 0.17 eV/Å in r²SCAN on the structure that was relaxed with several. So the defect feels its periodic images strongly there, and the other methods' differences from r²SCAN are less sure.", "The pure crystal's own force constants and scattering rates were calculated once beforehand, in 599 core-hours, which the runs below leave out."]}, "run_times": ["r²SCAN relaxation in VASP, 2 runs (72 to 192 atoms): 1,357 to 3,956 s each on 32 vCPUs (AMD EPYC).", "r²SCAN relaxation in VASP (72 atoms): 166 s on 16 vCPUs (AMD EPYC).", "r²SCAN force constants in VASP, 2 runs (72 atoms): 1,418 to 3,268 s each on 16 vCPUs (AMD EPYC).", "the change in the force constants, and the supercell's stability, 4 runs: 1 to 3 s each on 4 vCPUs (AMD EPYC, Intel Xeon).", "r²SCAN force constants in VASP, 3 runs (192 atoms): 2,151 to 3,882 s each on 32 vCPUs (Intel Xeon).", "the T-matrix, and the Boltzmann equation in phono3py, 3 runs: 221 to 308 s each on 16 vCPUs (AMD EPYC).", "the scattering's phase shifts, for any resonances, 3 runs: 62 to 64 s each on 16 vCPUs (AMD EPYC, Intel Xeon).", "HSE06 relaxation in VASP (72 atoms): 961 s on 32 vCPUs (AMD EPYC).", "HSE06 force constants in VASP, 4 runs (72 atoms): 1,480 to 2,247 s each on 32 vCPUs (AMD EPYC, Intel Xeon).", "PBEsol relaxation in VASP (72 atoms): 181 s on 16 vCPUs (Intel Xeon).", "PBEsol force constants in VASP (72 atoms): 986 s on 16 vCPUs (Intel Xeon)."]}